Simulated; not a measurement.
{"step": "Co(iPr-amd)* + H* → Co* + HiPr-amd*", "abbreviations": {"HiPr-amd": "N,N'-diisopropylacetamidine, C8H18N2", "iPr-amd": "N,N'-diisopropylacetamidinate, C8H17N2"}, "face": "CoSi₂(110)", "about": "Part of a network of reactions for the thermal atomic layer deposition of CoSi2 on itself. The slab was cut from the crystal at rev-vdW-DF2's lattice (a = 5.349 Å), and is 7.6 Å thick, with its lowest 60% of atoms held and Co and Si outermost. In rev-vdW-DF2 its surface energy is 16% above that of the lowest face that was tried, (111), at chemical potentials midway between those of the film's equilibria with its two neighbouring solids. In rev-vdW-DF2's tests of this slab with Cl, CO and an adatom, a finer k-mesh than the energies' moved an energy of adsorption by up to 0.03 eV (1.8%), a wider cell (where the site was the same) by 0.02 eV (1.3%), and more held layers by 0.03 eV (1.8%), where the percentages are of those energies' mean size.", "method": "Plane-wave PAW DFT in our DFT code. rev-vdW-DF2 made the structures and vibrations, from starts that learned potentials proposed, and r²SCAN+rVV10, optB88-vdW and RPBE are single points on those structures. optB88-vdW is close kin to rev-vdW-DF2, so their agreement shows little, and RPBE has no dispersion, so it binds large fragments too weakly. A star marks what is adsorbed. Each fragment is alone in its cell on a clean face, where a film that grows is crowded and rough. Energies are electronic, with no zero-point energy unless they say so. The slab is Co40Si80, with its lowest 72 atoms held, in a cell of 1.62 nm² by 27.5 Å, with a dipole correction. Its k-mesh is 2×2 shifted for structures and 2×2 shifted for energies, which are extrapolated from a Gaussian smearing of 0.2 eV. Each energy had a search for lower electronic states. rev-vdW-DF2's also tested for a magnet, and the other methods have spin only where it found one. Wavenumbers are with the slab held still, so by the reduced mass the stretch of a bond to one of its atoms is too low, by up to about half where that atom is much the lighter. Reactants and products are each at their lowest found, and apart, from runs that aren't among those timed here. Atoms count as bonded within 1.22 times the sum of their covalent radii plus 0.1 Å, and hollows of different stacking aren't told apart.", "search": "The learned potential PET-MAD began 32 scans, and refined the lowest, which it also tried at 24 other places. Another learned potential climbed from 32 copies of the lowest tops. DFT tried 2 of the lowest paths, and a lower one may exist. Moves between sites and conformers are taken to be faster than the step. One calculator jumped between all these structures, which is the likely cause of any warning on its trajectory's energy.", "known_errors": ["Against 15 barriers of small molecules on Ru, Rh, Ir and NiAl, derived from measurements (three are those of functionals that match molecular beams, one of them RPBE), the mean absolute error was 0.41 eV (46% of the mean size) in rev-vdW-DF2, 0.50 (55%) in r²SCAN+rVV10, 0.35 (39%) in optB88-vdW and 0.16 (18%) in RPBE. On average rev-vdW-DF2 put the 7 from the gas 0.56 eV (77%) too low, the 5 splittings on the surface 0.29 eV (31%) too low and the 3 recombinations 0.28 eV (22%) too high. In rev-vdW-DF2, 29 differences between them of over 0.2 eV (0.87 on average) were 58% off, and 86% had the right sign. So rev-vdW-DF2 missed our pass mark (0.2 eV and 25%, with differences under 50% off and 85% right in sign). RPBE met it. Trends between faces are barely tested. No measured case had a halogen, a precursor or a large ligand, or was on Mo or a silicide.", "In all 26 whole reactions that were checked against tabulated enthalpies (of metal halides, carbonyls and RuO₄), all four methods put the way from the gaseous precursor to the film too far uphill, by a mean 1.6 to 1.9 eV a molecule (47% to 57% of the mean size). Their spread doesn't show this error, and how it's shared among the steps is unknown.", "A random 162 steps were searched again on PET-MAD alone, about three times as hard and from another seed. In rev-vdW-DF2 its top was over 0.1 eV lower (about 14% of a typical barrier) in 24, and that much higher in 11. Only 10 of the lower ones were converged saddles that lead to the products, and those were at most 0.5 eV lower.", "As a test of the program alone, VASP made r²SCAN+rVV10 single points on the same structures for 1099 steps of smaller fragments without spin. Its barriers differed from our DFT code's by a mean 0.004 eV (0.6% of their mean size), and by at most 0.03."], "outcome": "The top is a saddle that was converged on DFT's forces, with a negative curvature along its mode. DFT relaxations from its two sides gave the structures before and after it. Those could stop at 0.05 eV/Å, so either may be a shelf and no true minimum.", "top_above_the_reactants_eV": {"rev-vdW-DF2": 1.01, "r²SCAN+rVV10": 1.12, "optB88-vdW": 1.07, "RPBE": 1.01, "range": "0.11 eV, 10% of their mean size (0.11 eV without RPBE)"}, "reaction_energy_eV": {"rev-vdW-DF2": -0.23, "r²SCAN+rVV10": -0.21, "optB88-vdW": -0.26, "RPBE": -0.08, "range": "0.18 eV, 92% of their mean size (0.05 eV without RPBE)", "signs": "agree"}, "rates": {"about": "By transition-state theory, at kT/h over the highest in free energy of the top and the two sides, with no tunnelling, diffusion or count of equivalent paths. Where two fragments meet, a constant is per site, and is to be multiplied by both coverages. The adsorbate's atoms vibrate harmonically on a rigid slab, with imaginary modes and those under 50 cm⁻¹ raised to that, which understates the entropy of what is loosely bound.", "°C": [200, 300, 400], "forward": {"rev-vdW-DF2_zero_point_change_to_the_top_eV": -0.07, "rev-vdW-DF2_prefactor_over_the_top_at_300_°C_per_s": "2.1e+13", "log10_rate_constant_per_s": {"rev-vdW-DF2": [3.3, 5.1, 6.4], "r²SCAN+rVV10": [2.1, 4.1, 5.5], "optB88-vdW": [2.6, 4.5, 5.9], "RPBE": [3.3, 5.1, 6.4], "range": [1.2, 1.0, 0.9], "range_without_RPBE": [1.2, 1.0, 0.9]}}, "backward": {"rev-vdW-DF2_zero_point_change_to_the_top_eV": -0.18, "rev-vdW-DF2_prefactor_over_the_top_at_300_°C_per_s": "9.5e+13", "log10_rate_constant_per_s": {"rev-vdW-DF2": [2.7, 4.7, 6.2], "r²SCAN+rVV10": [1.7, 3.9, 5.5], "optB88-vdW": [1.7, 3.9, 5.5], "RPBE": [4.3, 6.1, 7.3], "range": [2.6, 2.2, 1.8], "range_without_RPBE": [1.0, 0.8, 0.7]}}}, "in_rev-vdW-DF2": {"apart": {"Co(iPr-amd)*": "Co to 4 Co and 6 Si; N to 1 Si", "H*": "H to 1 Co and 1 Si", "Co*": "Co to 4 Co and 6 Si", "HiPr-amd*": "C to 1 Si; N to 1 Si; N to 1 Co"}, "along_the_path": {"before": {"eV_against_the_top_on_the_structures_mesh": -0.4, "parting_Co1–N7_Å": 1.99, "forming_N7–H29_Å": 2.25, "bonded": "Co to 4 Co and 6 Si; N to 1 Si; H to 1 Co and 1 Si"}, "top": {"eV_against_the_top_on_the_structures_mesh": 0.0, "parting_Co1–N7_Å": 2.07, "forming_N7–H29_Å": 1.41, "bonded": "Co to 4 Co and 6 Si; N to 1 Si"}, "after": {"eV_against_the_top_on_the_structures_mesh": -0.77, "parting_Co1–N7_Å": 3.12, "forming_N7–H29_Å": 1.04, "bonded": "Co to 4 Co and 6 Si; N to 1 Si"}}, "at_the_top": {"bonds_to_the_slab_Å": {"Co1–Si(s)": [2.42, 2.45, 2.46, 2.46, 2.49, 2.49], "Co1–Co(s)": [2.62, 2.67, 2.67, 2.68], "N18–Si(s)": [1.89]}, "own_bonds_Å": {"C2–C6": 1.5, "Co1–N7": 2.07, "C6–N7": 1.34, "N7–C8": 1.49, "C8–C10": 1.53, "C8–C14": 1.53, "C6–N18": 1.34, "N18–C19": 1.49, "C19–C21": 1.53, "C19–C25": 1.53, "Co1–H29": 1.72}, "bader_charge_e": -0.41, "bader_charges_e": {"Co1": 0.04, "C2": 0.03, "C6": 1.01, "N7": -1.06, "C8": 0.32, "C10": 0.02, "C14": 0.02, "N18": -1.36, "C19": 0.31, "C21": 0.02, "C25": 0.02}, "work_function_eV": {"clean": 5.1, "with_it": 3.88}, "d_band_centre_of_the_bonded_atoms_when_clean_eV": -1.31, "largest_move_of_a_slab_atom_Å": 0.3, "wavenumbers_cm-1": "1070i 37 47 63 78 87 121 125 148 153 157 172 188 196 202 206 216 234 250 284 310 336 383 405 416 444 479 572 590 691 729 784 803 869 899 903 912 931 932 988 1006 1038 1077 1112 1116 1120 1122 1155 1176 1245 1297 1303 1327 1345 1351 1357 1371 1374 1406 1416 1425 1428 1433 1438 1444 1445 1449 1453 1462 1489 2635 2882 2938 2939 2944 2944 2960 3000 3004 3008 3011 3012 3020 3022 3023 3072 3135", "structure_Å": "Co1 0.00 0.00 0.12; C2 -0.90 -1.12 4.21; H3 -0.45 -2.12 4.21; H4 -0.23 -0.45 4.76; H5 -1.85 -1.18 4.76; C6 -1.10 -0.69 2.79; N7 -0.20 0.10 2.17; C8 0.81 0.91 2.91; H9 1.25 1.52 2.10; C10 0.19 1.94 3.86; H11 -0.62 2.49 3.35; H12 -0.22 1.51 4.78; H13 0.96 2.67 4.14; C14 1.97 0.10 3.49; H15 2.30 -0.67 2.78; H16 2.82 0.78 3.66; H17 1.73 -0.39 4.44; N18 -2.12 -1.18 2.07; C19 -3.30 -1.82 2.71; H20 -3.95 -2.04 1.82; C21 -4.13 -0.88 3.57; H22 -4.30 0.08 3.05; H23 -5.12 -1.34 3.75; H24 -3.68 -0.66 4.55; C25 -3.05 -3.20 3.32; H26 -4.00 -3.75 3.35; H27 -2.35 -3.78 2.69; H28 -2.65 -3.15 4.34; H29 -0.91 0.91 1.26; Co(s) 1.05 1.47 -1.85; Co(s) -1.12 -1.53 -1.76; Si(s) 1.11 -0.85 -1.94; Si(s) -1.16 0.76 -1.95; Co(s) -2.14 1.51 -0.03; Co(s) 2.17 -1.58 -0.04; Si(s) -0.08 2.45 -0.13; Si(s) -2.32 -0.80 0.23; Si(s) 2.31 0.70 -0.09; Si(s) 0.07 -2.46 -0.04"}}, "notes": ["Whatever has over nine atoms other than H is in a wider cell than the rest. Each energy is taken against its own cell's clean slab."], "run_times": ["a search for a fragment's poses with the learned potential PET-MAD (148 atoms): 1,819 s on 16 vCPUs (AMD EPYC).", "a search for a step's saddles with the learned potential PET-MAD (149 atoms): 4,726 s on 16 vCPUs (AMD EPYC).", "rev-vdW-DF2 search for a saddle and its ends in our DFT code, with the learned potential PET-MAD choosing the steps (149 atoms): 1,295 s on 16 vCPUs (AMD EPYC).", "rev-vdW-DF2 relaxation of a slab in our DFT code (120 atoms): 55 s on 16 vCPUs (AMD EPYC).", "rev-vdW-DF2 single point on a slab in our DFT code, with a search for lower electronic states, 3 runs (120 to 149 atoms): 70 to 498 s each on 16 vCPUs (AMD EPYC, Intel Xeon).", "r²SCAN+rVV10 single point on a slab in our DFT code, with a search for lower electronic states, 2 runs (120 to 149 atoms): 234 to 239 s each on 16 vCPUs (AMD EPYC).", "optB88-vdW single point on a slab in our DFT code, with a search for lower electronic states, 2 runs (120 to 149 atoms): 33 to 154 s each on 16 vCPUs (AMD EPYC, Intel Xeon).", "RPBE single point on a slab in our DFT code, with a search for lower electronic states, 2 runs (120 to 149 atoms): 49 to 68 s each on 16 vCPUs (AMD EPYC, Intel Xeon).", "searches for saddles and their ends with a learned potential, and not DFT (149 atoms): 38 s on one shared H100.", "rev-vdW-DF2 force constants of an adsorbate by finite differences in our DFT code, 5 runs (149 atoms): 701 to 5,701 s each on 16 vCPUs (AMD EPYC, Intel Xeon)."]}